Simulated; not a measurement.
{"property": "adsorption energy", "adsorbate": "HNMe2", "adsorbate_name": "dimethylamine", "adsorbate_formula": "C2H7N", "surface": "bare anatase TiO₂(001)", "series": ["Adsorption of HNMe2 on bare TiO₂ and SrTiO₃, changing the form and face", "Adsorption of HNMe2 on anatase TiO₂(001), changing how the surface is ended"], "definition": "The energy of the slab with one adsorbate, less those of the relaxed clean slab and the free adsorbate, so that a negative one means binding. It has no zero-point, thermal or spin–orbit term.", "method": "Plane-wave PAW DFT, with a dipole correction and Gaussian smearing of 0.01 eV, extrapolated to none. r²SCAN+rVV10 relaxed the slabs at a cutoff of 570 eV with a shifted 2×2 mesh. rev-vdW-DF2, RPBE-D3, HSE06-D3 and ωB97M-V are self-consistent single points on those structures, at 510 eV (570 for ωB97M-V). D3 is the dftd3 library's, with zero damping for RPBE and Becke–Johnson damping for HSE06. The free adsorbate is in a box, at Γ, relaxed from a conformer that the learned potential OrbMol chose. The DFT code's cutoffs are the middle of a smooth edge, and its single points have its search for lower electronic states. The slab's runs have no spin, and that with the adsorbate was tested for a magnetic state.", "slab": "The slab was cut from the bulk crystal, with 4 trilayers, of which the lowest 2 are held. Its back is bare and relaxed. Its cell has 72 O and 36 Ti, and one adsorbate on one side, which is 0.78 per nm².", "search": "The learned potential PET-MAD with D3 proposed poses from 80 starts and 48 further moves. DFT took a few steps in 8 trials, and went on to relax 2. The search was for the whole molecule, and didn't look for its reactions, whose products may lie much lower. Starts were put in contact, so a barrier may lie between the gas and a structure here.", "known_errors": "Against 25 measured energies of small molecules on bare MgO, TiO₂ and ZnO, r²SCAN+rVV10 passed our check. It missed them by 0.12 eV on average (20% of their mean), always binding too strongly, and changes between like cases by 0.08 eV (23%). The other methods' errors in the energies were 9% in rev-vdW-DF2, 17% in RPBE-D3, 24% in HSE06-D3 and 19% in ωB97M-V. In 76 adsorptions of molecules on silicon and, less often, its oxide and nitride, mostly weak ones, the mean differences from our values corrected to CCSD(T) were 8% (0.05 eV) for r²SCAN+rVV10, 10% for rev-vdW-DF2, 12% for ωB97M-V, 15% for RPBE-D3 and 17% for HSE06-D3. In 70 random cases, two searches that were at least as thorough as this one differed by over 0.05 eV in five (by up to 1.2 eV, or about 50%), and in a sixth only one of them found a minimum with the molecule whole. So a lower structure is missed in a few per cent or more. In 25 cases, 1.3 to 2 times the area moved the energy by 0.02 eV on average (1%), and 0.19 at most. In 27 cases on nine crystalline faces, a slab half as thick again moved it by 0.01 eV on average (1%) and 0.08 at most, but on rutile TiO₂(110) the thickness moved it by up to 0.3 eV (12%).", "notes": ["This slab is the plain cut, which leaves out any reconstruction of the real clean face. An adsorbate can open its strained Ti–O–Ti bridges.", "The energies here count from a higher, metastable form."], "adsorption_energy_eV": {"r²SCAN+rVV10": -2.07, "rev-vdW-DF2": -1.88, "RPBE-D3": -1.93, "HSE06-D3": -2.23, "ωB97M-V": -2.08}, "agreement": "The 5 functionals agree on the sign. They span 0.35 eV, or 17% of r²SCAN+rVV10's value.", "in_r²SCAN+rVV10": {"geometry": {"about": "A bond here is a distance within 0.4 Å of the sum of two covalent radii, or 0.3 Å with H.", "binding": "Its N is bonded to 1 Ti of the surface. It donates 1 hydrogen bond. Within the slab 1 Ti–O bond opened.", "bonds_to_the_surface": {"adsorbate N (which had bonds to 2 C and 1 H) to surface Ti (which had bonds to 5 O)": {"ang": [2.12], "bond_index_ICOBI": [0.49]}}, "hydrogen_bonds_ang": [{"adsorbate N–H···O": 1.57}], "height_of_its_lowest_N_over_the_outermost_O_ang": 1.22, "its_most_changed_bonds_free_and_adsorbed_ang": {"N–H": [[1.012, 1.056]], "C–N": [[1.452, 1.476], [1.452, 1.476]], "C–H": [[1.103, 1.093], [1.103, 1.093], [1.092, 1.091], [1.092, 1.091]]}, "angles_free_and_adsorbed_deg": {"at its bonded N": [[109.4, 109.4, 112.1], [106.7, 106.8, 112.1]]}, "largest_move_in_the_slab_but_for_H_ang": {"O": 1.48}, "shortest_distance_to_its_periodic_images_ang": 7.2}, "parts_of_the_energy_eV": {"straining_the_slab": 0.63, "straining_the_adsorbate": 0.1, "joining_the_two_in_those_shapes": -2.8}, "rVV10's_term_within_the_whole_eV": -0.24, "bader_charges_e": {"net_on_the_adsorbate's_atoms": 0.14, "at_its_closest_bonds_before_and_after": {"adsorbate N (which had bonds to 2 C and 1 H)": [-1.03, -1.17], "surface Ti (which had bonds to 5 O)": [2.29, 2.27]}}, "dipole_of_the_free_adsorbate_debye": 0.97, "shift_of_the_vacuum_level_on_adsorption_eV": -0.22, "structure": {"about": "In Å, from the slab's nearest atom, with z along the outward normal.", "cell_ang": [[11.325, 0.0, 0.0], [0.0, 11.325, 0.0], [0.0, 0.0, 29.0]], "adsorbate": ["C 1.21 -2.88 1.22", "N -0.01 -2.59 0.44", "C -1.24 -2.88 1.20", "H 2.05 -2.38 0.74", "H 1.10 -2.49 2.23", "H 1.39 -3.96 1.26", "H -0.01 -1.55 0.26", "H -2.08 -2.38 0.72", "H -1.15 -2.50 2.22", "H -1.43 -3.96 1.23"], "nearest_atoms_of_the_slab": ["O 0.00 0.00 0.00", "Ti 0.00 -3.57 -1.44", "O -3.72 -1.18 -0.94", "O -1.81 -3.08 -1.81", "O 1.81 -3.08 -1.81", "O 3.73 -1.18 -0.94", "O 0.00 -5.19 -0.79", "Ti -3.76 -3.25 -1.48", "Ti 3.76 -3.25 -1.48", "Ti 0.00 1.03 -1.30", "O -3.75 -4.90 -0.91", "O 3.75 -4.90 -0.91", "O -1.90 0.82 -1.85", "O 1.90 0.82 -1.85"]}}, "orbital_levels_from_the_vacuum_eV": {"about": "A thin slab's edges differ from a thick crystal's, and may be those of either face. An empty level within 1.2 eV of the vacuum is left out.", "r²SCAN+rVV10": {"clean_slab_over_the_whole_zone": {"highest_filled": -6.82, "lowest_empty": -4.43}, "free_adsorbate": {"highest_filled": -5.28}, "clean_slab_on_the_mesh": {"highest_filled": -6.86, "lowest_empty": -4.22}, "with_the_adsorbate_on_the_mesh": {"highest_filled": -6.65, "lowest_empty": -4.01, "shares_of_those_on_the_adsorbate": [0.0, 0.0]}}, "HSE06": {"clean_slab_over_the_whole_zone": {"highest_filled": -7.5, "lowest_empty": -3.97}, "free_adsorbate": {"highest_filled": -6.07}, "clean_slab_on_the_mesh": {"highest_filled": -7.55, "lowest_empty": -3.75}, "with_the_adsorbate_on_the_mesh": {"highest_filled": -7.37, "lowest_empty": -3.56, "shares_of_those_on_the_adsorbate": [0.0, 0.0]}}}, "runs_below": "They are those on the slab with its adsorbate, and any that ran out of memory. The references' had like inputs, and are left out with their warnings. The first steps were stopped after six on purpose, which the DFT code can call a failure.", "run_times": ["search for poses with the learned potential PET-MAD-S 1.6.0 and D3 (118 atoms): 1,174 s on 16 vCPUs (AMD EPYC).", "r²SCAN+rVV10 first steps from several poses in the DFT code, 2 runs (118 atoms): 944 to 1,018 s each on 8 vCPUs (AMD EPYC).", "r²SCAN+rVV10 relaxation, 2 runs (118 atoms): 447 to 754 s each on 8 vCPUs (Intel Xeon).", "r²SCAN+rVV10 single point (118 atoms): 575 s on 16 vCPUs (AMD EPYC).", "rev-vdW-DF2 and RPBE single points (118 atoms): 121 s on 8 vCPUs (AMD EPYC).", "HSE06 single point (118 atoms): 1,175 s on 16 vCPUs (AMD EPYC).", "run in the DFT code that needed more memory: 3,907 s on 16 vCPUs (Intel Xeon).", "ωB97M-V single point (118 atoms): 5,625 s on 32 vCPUs (Intel Xeon)."]}